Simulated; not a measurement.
{"material": "amorphous Mg₀.₈Si₀.₂O₀.₇₃N₀.₃₁ on monolayer MoS₂", "family": "amorphous insulators on monolayer channels", "design": {"channel": "MoS2", "host": "Mg", "guest": "Si", "share": 0.2, "nitrogen": 0.3}, "what": "one cell of amorphous Mg₀.₈Si₀.₂O₀.₇₃N₀.₃₁", "formula": "Mg52N20O48Si13", "method": "Quenched from the melt with the learned potential PET-MAD, which also gave the vibrations, and relaxed with its cell in r²SCAN (our DFT code). The gap with vibrations is from one snapshot, so its difference from the gap at rest is noisy. A gap is at Γ. It passes over one filled level for every 20 anions, and up to as many empty ones that are spread over fewer than ten atoms. The optical permittivity is from r²SCAN in VASP.", "check_against_measurements": {"summary": "This method failed its check, against 20 barriers for holes by photoemission on MoS₂ and WS₂ of one or more layers. A change of insulator was 1.31 eV off (root mean square), where 0.5 was allowed and predicting no change gives 1.28. The values were 1.0 eV off, and the worst, one each of TiO₂ and ZnO, 2.5 eV. Three changes of channel on silica were 0.95 eV off, against 0.57. Six conduction edges by internal photoemission were from 0.4 eV too low to 1.4 eV too high. These figures are from before hydrogen was tethered to the anions in the melt. The channel's gap, which the barrier for electrons subtracts, is unchecked, as are the density, the permittivity and the bonds.", "properties": {}}, "caveats": ["By our own rule, a cell is partly crystallised if its cations' strongest Bragg peak is over half a perfect crystal's. Glassy ones have 0.15 to 0.4 of it, and some lie between.", "The hybrid's gaps of these glasses can miss those of real films by about 2 eV either way. Silica's is 9.9 eV against a measured 8.9 (Afanas'ev and Stesmans, 2000)."], "quench_ps": 14.4, "partly_crystallised": false, "density_g_cm3": 2.794, "optical_permittivity_zz": 3.164, "gap_ev": {"r2scan": 2.671, "hse06": 3.437, "dielectric_dependent_pbe0": 4.691, "dielectric_dependent_pbe0_with_vibrations": 4.565}, "cations": {"Mg": {"anions_around": 4.327, "median_bond_angstrom": 2.032}, "Si": {"anions_around": 4.077, "median_bond_angstrom": 1.691}}, "largest_force_left_ev_angstrom": 0.026, "structure_from_learned_potential": {"lattice_angstrom": [[11.672, 0.0, 0.0], [0.0, 11.672, 0.0], [0.0, 0.0, 11.672]], "sites_fractional": [["Mg", 0.341, 0.9183, 0.1463], ["O", 0.9601, 0.383, 0.5143], ["Mg", 0.8459, 0.9893, 0.6092], ["O", 0.5974, 0.7192, 0.9877], ["O", 0.4486, 0.3956, 0.679], ["O", 0.9887, 0.1104, 0.1158], ["Mg", 0.5558, 0.4717, 0.574], ["O", 0.2573, 0.8309, 0.2603], ["O", 0.478, 0.6561, 0.1671], ["Mg", 0.9154, 0.4181, 0.3531], ["Si", 0.5668, 0.752, 0.1192], ["O", 0.9581, 0.2433, 0.947], ["Mg", 0.7378, 0.1954, 0.6319], ["Mg", 0.5438, 0.9786, 0.9982], ["Mg", 0.6106, 0.582, 0.2648], ["Mg", 0.4187, 0.081, 0.8114], ["Mg", 0.0745, 0.007, 0.7458], ["Si", 0.1397, 0.504, 0.7714], ["O", 0.7888, 0.0746, 0.75], ["Mg", 0.6283, 0.0002, 0.7019], ["N", 0.8319, 0.6979, 0.4567], ["Mg", 0.2396, 0.5467, 0.9817], ["Mg", 0.8552, 0.8311, 0.3253], ["Mg", 0.8552, 0.7562, 0.6276], ["Mg", 0.6441, 0.0698, 0.2238], ["N", 0.6929, 0.0915, 0.0564], ["N", 0.8517, 0.552, 0.9943], ["Mg", 0.4877, 0.7989, 0.6667], ["Si", 0.3564, 0.507, 0.3542], ["N", 0.8268, 0.6953, 0.7904], ["O", 0.4234, 0.5198, 0.4937], ["Mg", 0.1009, 0.4674, 0.4785], ["O", 0.1671, 0.5004, 0.6282], ["O", 0.9719, 0.8817, 0.6791], ["O", 0.6412, 0.2366, 0.2856], ["N", 0.7898, 0.9951, 0.2948], ["N", 0.9616, 0.7592, 0.2025], ["Mg", 0.9282, 0.8459, 0.8643], ["O", 0.377, 0.0153, 0.963], ["Mg", 0.4887, 0.993, 0.5199], ["Mg", 0.3076, 0.6784, 0.2021], ["Mg", 0.6971, 0.5905, 0.7407], ["Si", 0.3875, 0.0772, 0.3395], ["Si", 0.8861, 0.0489, 0.3931], ["O", 0.1924, 0.931, 0.0594], ["Si", 0.9174, 0.612, 0.869], ["Si", 0.7244, 0.4774, 0.0014], ["Mg", 0.8377, 0.9755, 0.124], ["Mg", 0.7305, 0.3661, 0.2377], ["N", 0.9908, 0.4984, 0.8009], ["N", 0.8999, 0.3058, 0.2119], ["O", 0.4017, 0.4994, 0.9602], ["N", 0.9465, 0.9308, 0.4583], ["O", 0.2003, 0.6948, 0.0689], ["O", 0.153, 0.2241, 0.4793], ["N", 0.1046, 0.7516, 0.5078], ["Mg", 0.6788, 0.788, 0.8583], ["Mg", 0.676, 0.7978, 0.4806], ["O", 0.4467, 0.9593, 0.6919], ["N", 0.2003, 0.9197, 0.8303], ["O", 0.3127, 0.1636, 0.6943], ["O", 0.0036, 0.7098, 0.9326], ["Si", 0.0104, 0.2118, 0.2299], ["N", 0.2071, 0.6232, 0.814], ["Mg", 0.1182, 0.8343, 0.171], ["N", 0.7258, 0.5118, 0.5908], ["Mg", 0.1828, 0.2256, 0.7852], ["Mg", 0.6589, 0.3291, 0.83], ["Mg", 0.5646, 0.2285, 0.0183], ["O", 0.1009, 0.4799, 0.0594], ["Mg", 0.9953, 0.2175, 0.5346], ["Mg", 0.9827, 0.4118, 0.9688], ["N", 0.5864, 0.1319, 0.5838], ["O", 0.4841, 0.4582, 0.2973], ["Mg", 0.8241, 0.221, 0.0708], ["O", 0.6851, 0.736, 0.194], ["O", 0.7958, 0.3113, 0.735], ["N", 0.1773, 0.1389, 0.9551], ["O", 0.2991, 0.5073, 0.2086], ["O", 0.5219, 0.8321, 0.5021], ["N", 0.5117, 0.2325, 0.85], ["N", 0.8333, 0.1343, 0.5005], ["O", 0.3321, 0.9944, 0.4417], ["Mg", 0.0373, 0.6327, 0.093], ["O", 0.5644, 0.6881, 0.7587], ["Mg", 0.4836, 0.2903, 0.2819], ["Mg", 0.0026, 0.6795, 0.3759], ["Mg", 0.6613, 0.145, 0.4283], ["Mg", 0.2612, 0.81, 0.4268], ["O", 0.5261, 0.0475, 0.3485], ["N", 0.3604, 0.2134, 0.3794], ["O", 0.5072, 0.8783, 0.1251], ["O", 0.3343, 0.762, 0.5977], ["O", 0.8114, 0.8701, 0.9866], ["Mg", 0.2857, 0.1997, 0.1201], ["Mg", 0.4736, 0.2307, 0.6662], ["O", 0.994, 0.1237, 0.3373], ["Mg", 0.2869, 0.9029, 0.6827], ["O", 0.1529, 0.9693, 0.5908], ["N", 0.2512, 0.4153, 0.4077], ["Mg", 0.2467, 0.106, 0.5453], ["O", 0.73, 0.3346, 0.9913], ["O", 0.209, 0.3872, 0.8192], ["O", 0.041, 0.5245, 0.33], ["Mg", 0.8216, 0.7262, 0.0894], ["Mg", 0.4537, 0.6842, 0.4729], ["O", 0.6483, 0.4986, 0.8812], ["O", 0.7252, 0.8733, 0.6238], ["Mg", 0.754, 0.0186, 0.907], ["O", 0.0425, 0.1705, 0.703], ["O", 0.3307, 0.6492, 0.3663], ["Mg", 0.8768, 0.4331, 0.6525], ["O", 0.6151, 0.6364, 0.4278], ["Si", 0.7433, 0.5803, 0.4622], ["Si", 0.0342, 0.126, 0.9802], ["Mg", 0.1724, 0.7615, 0.9115], ["Si", 0.2354, 0.9985, 0.9459], ["Mg", 0.5094, 0.608, 0.896], ["Si", 0.0498, 0.8793, 0.5453], ["N", 0.1513, 0.2622, 0.2389], ["Mg", 0.2021, 0.6722, 0.6375], ["Si", 0.2282, 0.2747, 0.3716], ["Mg", 0.4416, 0.4646, 0.1219], ["O", 0.4376, 0.288, 0.1169], ["O", 0.7605, 0.4896, 0.351], ["Mg", 0.3952, 0.3751, 0.8431], ["Mg", 0.3161, 0.4274, 0.5791], ["O", 0.9711, 0.0275, 0.9001], ["O", 0.3472, 0.067, 0.2076], ["O", 0.6563, 0.4858, 0.1247], ["Mg", 0.9032, 0.1946, 0.7918], ["O", 0.6148, 0.9413, 0.8562], ["Mg", 0.1449, 0.4425, 0.219]]}, "structure_after_r2scan": {"lattice_angstrom": [[11.454, -0.088, 0.016], [-0.088, 12.067, -0.218], [0.016, -0.218, 11.514]], "sites_fractional": [["Mg", 0.3462, 0.9158, 0.1664], ["O", 0.9592, 0.3792, 0.5118], ["Mg", 0.844, 0.9888, 0.6071], ["O", 0.6006, 0.7178, 0.9911], ["O", 0.4476, 0.3906, 0.6725], ["O", 0.9829, 0.1128, 0.1148], ["Mg", 0.5558, 0.465, 0.5662], ["O", 0.2615, 0.824, 0.27], ["O", 0.4793, 0.6604, 0.1726], ["Mg", 0.9109, 0.4177, 0.354], ["Si", 0.5689, 0.7536, 0.1248], ["O", 0.9685, 0.2404, 0.9439], ["Mg", 0.7342, 0.1884, 0.6362], ["Mg", 0.5444, 0.97, 0.9964], ["Mg", 0.6112, 0.5831, 0.262], ["Mg", 0.4172, 0.0879, 0.807], ["Mg", 0.0759, 0.0074, 0.749], ["Si", 0.1378, 0.504, 0.7722], ["O", 0.7864, 0.0765, 0.75], ["Mg", 0.6265, 0.9993, 0.7034], ["N", 0.8292, 0.7002, 0.456], ["Mg", 0.2379, 0.5458, 0.9859], ["Mg", 0.8595, 0.8343, 0.3233], ["Mg", 0.8518, 0.7596, 0.6269], ["Mg", 0.6511, 0.0768, 0.2206], ["N", 0.6885, 0.101, 0.0491], ["N", 0.851, 0.5731, 0.9996], ["Mg", 0.4955, 0.8033, 0.6687], ["Si", 0.3533, 0.5054, 0.3535], ["N", 0.8291, 0.6981, 0.7888], ["O", 0.4203, 0.5192, 0.4954], ["Mg", 0.0976, 0.4696, 0.4765], ["O", 0.1635, 0.5046, 0.627], ["O", 0.9673, 0.8863, 0.6794], ["O", 0.6422, 0.2411, 0.2888], ["N", 0.7938, 0.9934, 0.2881], ["N", 0.9661, 0.7548, 0.2062], ["Mg", 0.9379, 0.8457, 0.8645], ["O", 0.3839, 0.0198, 0.958], ["Mg", 0.4863, 0.9884, 0.5158], ["Mg", 0.3087, 0.6741, 0.2063], ["Mg", 0.6967, 0.5921, 0.7383], ["Si", 0.391, 0.0887, 0.3415], ["Si", 0.8872, 0.0476, 0.3923], ["O", 0.2039, 0.9255, 0.066], ["Si", 0.9186, 0.6189, 0.8692], ["Si", 0.731, 0.4878, 1.0], ["Mg", 0.8524, 0.9818, 0.1225], ["Mg", 0.7269, 0.3683, 0.2338], ["N", 0.9855, 0.502, 0.8016], ["N", 0.8978, 0.304, 0.2143], ["O", 0.4022, 0.4977, 0.9593], ["N", 0.9499, 0.9347, 0.4561], ["O", 0.2005, 0.6909, 0.0738], ["O", 0.1569, 0.2267, 0.4825], ["N", 0.098, 0.7513, 0.5139], ["Mg", 0.6832, 0.7858, 0.8619], ["Mg", 0.6711, 0.7952, 0.4713], ["O", 0.4469, 0.9582, 0.6939], ["N", 0.1961, 0.9126, 0.8349], ["O", 0.3098, 0.1624, 0.6981], ["O", 0.0085, 0.7143, 0.9327], ["Si", 0.007, 0.2126, 0.2324], ["N", 0.2109, 0.6183, 0.8193], ["Mg", 0.1244, 0.8248, 0.1723], ["N", 0.7265, 0.5121, 0.5864], ["Mg", 0.1803, 0.2276, 0.7877], ["Mg", 0.6656, 0.3318, 0.8351], ["Mg", 0.5443, 0.2112, 0.0126], ["O", 0.0926, 0.4779, 0.0565], ["Mg", 0.9927, 0.219, 0.5294], ["Mg", 0.9665, 0.4116, 0.9644], ["N", 0.581, 0.1258, 0.5864], ["O", 0.4839, 0.4597, 0.2944], ["Mg", 0.8238, 0.2255, 0.0659], ["O", 0.6881, 0.7402, 0.2013], ["O", 0.799, 0.308, 0.7309], ["N", 0.1814, 0.1293, 0.9595], ["O", 0.297, 0.506, 0.2052], ["O", 0.5137, 0.83, 0.4941], ["N", 0.5133, 0.2389, 0.8457], ["N", 0.831, 0.13, 0.5019], ["O", 0.3325, 0.0121, 0.4422], ["Mg", 0.0316, 0.628, 0.0938], ["O", 0.5626, 0.6874, 0.758], ["Mg", 0.4849, 0.2965, 0.279], ["Mg", 0.9973, 0.6765, 0.3742], ["Mg", 0.6571, 0.148, 0.4303], ["Mg", 0.2579, 0.7937, 0.4335], ["O", 0.53, 0.0528, 0.3453], ["N", 0.3657, 0.2227, 0.3767], ["O", 0.5101, 0.8763, 0.1262], ["O", 0.3341, 0.7583, 0.6034], ["O", 0.8175, 0.874, 0.9898], ["Mg", 0.2815, 0.1937, 0.1227], ["Mg", 0.4702, 0.231, 0.6617], ["O", 0.9934, 0.1278, 0.339], ["Mg", 0.2865, 0.8988, 0.6847], ["O", 0.1557, 0.9652, 0.5931], ["N", 0.2478, 0.4146, 0.4049], ["Mg", 0.2372, 0.1053, 0.5504], ["O", 0.7729, 0.3569, 0.9813], ["O", 0.2056, 0.3874, 0.8108], ["O", 0.0368, 0.5236, 0.3302], ["Mg", 0.8248, 0.7348, 0.0906], ["Mg", 0.45, 0.6784, 0.4807], ["O", 0.651, 0.4992, 0.8792], ["O", 0.7194, 0.8738, 0.6191], ["Mg", 0.7612, 0.0162, 0.9056], ["O", 0.0446, 0.1637, 0.6997], ["O", 0.3238, 0.6419, 0.3713], ["Mg", 0.8734, 0.4311, 0.6507], ["O", 0.6114, 0.6352, 0.4292], ["Si", 0.7423, 0.5836, 0.461], ["Si", 0.0354, 0.1255, 0.9798], ["Mg", 0.1789, 0.7571, 0.9163], ["Si", 0.2397, 0.9927, 0.9508], ["Mg", 0.5085, 0.6076, 0.8964], ["Si", 0.0481, 0.8791, 0.5461], ["N", 0.15, 0.2616, 0.2385], ["Mg", 0.1988, 0.6712, 0.6448], ["Si", 0.2294, 0.2767, 0.3723], ["Mg", 0.4415, 0.4573, 0.118], ["O", 0.4314, 0.2865, 0.1148], ["O", 0.7587, 0.4946, 0.3454], ["Mg", 0.3969, 0.3764, 0.8395], ["Mg", 0.3116, 0.4273, 0.5788], ["O", 0.9674, 0.0282, 0.9006], ["O", 0.3479, 0.0686, 0.2082], ["O", 0.6516, 0.4812, 0.1193], ["Mg", 0.9044, 0.1946, 0.7883], ["O", 0.6219, 0.9329, 0.8549], ["Mg", 0.1398, 0.4379, 0.215]]}, "run_times": ["r²SCAN and HSE06 on the channel in our DFT code, 2 runs (3 to 12 atoms): 8 to 30 s each on 16 vCPUs (AMD EPYC, Intel Xeon).", "melt, quench and vibrations of the glass with PET-MAD, 6 runs (133 atoms): 2,337 to 3,149 s each on 4 vCPUs (AMD EPYC).", "r²SCAN relaxation of the glass in our DFT code, 6 runs (133 atoms): 149 to 361 s each on 16 vCPUs (AMD EPYC, Intel Xeon).", "levels of the glass in our DFT code, once with HSE06 and twice with dielectric-dependent PBE0, 6 runs (133 atoms): 225 to 472 s each on 16 vCPUs (AMD EPYC, Intel Xeon).", "melt and quench of the film with PET-MAD, 16 runs (161 atoms): 2,232 to 3,647 s each on 4 vCPUs (AMD EPYC).", "relaxation of the sheet on the film with PET-MAD and D3, 16 runs (197 atoms): 511 to 706 s each on 4 vCPUs (AMD EPYC).", "r²SCAN+rVV10 relaxation of the stack in our DFT code, 16 runs (197 atoms): 86 to 236 s each on 16 vCPUs (AMD EPYC, Intel Xeon)."]}